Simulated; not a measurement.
{"formula": "KLa2CuSe4", "space_group": "Cmcm", "property": "refractive index and optical absorption", "method": {"name": "r²SCAN+rVV10 by independent particles, moved to HSE06's gap, without excitons, local fields, phonons or spin–orbit coupling", "program": "dft", "known_error": "In our tests on 54 crystals with direct gaps over 1.2 eV, it missed the refractive index measured below the gap by 3% on average, while Abbe numbers were about a quarter too high, and absorption near the edge was often only half the measured."}, "notes": ["r²SCAN+rVV10 misplaces the f levels of La, so the transitions from or to them are unreliable.", "The onsets share the error of HSE06's gap. In our tests on 80 compounds of Cu or Ag, HSE06 missed the measured gap by 0.35 eV on average, and was usually too narrow.", "Coordinates of k are in the reciprocal axes of the conventional cell.", "The remaining notes are on the crystal's structure and ground state.", "r²SCAN+rVV10 puts Cu's and Ag's filled d levels too high, so such a compound's gap is typically 0.6 to 1.1 eV too narrow, and can close."], "caution": "Some of these results are doubtful; see the notes after them.", "values": {"refractive_index_at_long_wavelengths": 2.47, "electronic_permittivity": 6.09, "refractive_index_at_589_nm": 2.69, "refractive_index_at_589_nm_by_polarisation": {"along a": 2.69, "along b": 2.61, "along c": 2.76}, "birefringence_at_long_wavelengths": 0.123, "birefringence_at_589_nm": 0.158, "abbe_number": null, "onset_of_direct_absorption_at_1_per_μm_eV": 2.31, "onset_above_band_gap_eV": 0.51, "onset_of_direct_absorption_at_10_per_μm_eV": 3.21, "direct_absorption_at_589_nm_per_μm": 0.91, "efficiency_of_an_ideal_solar_cell_0.5_μm_thick_by_direct_absorption_percent": 12.8}, "structure": {"cell": {"a": 4.267, "b": 14.525, "c": 14.644}, "sites": [["K", "4c", 0, 0.1075, 0.25], ["La", "8f", 0, 0.3648, 0.0627], ["Cu", "4c", 0, 0.8403, 0.25], ["Se", "4a", 0, 0, 0], ["Se", "4c", 0, 0.4336, 0.25], ["Se", "8f", 0, 0.2657, 0.6187]], "relaxed_in": "r²SCAN+rVV10", "starting_structure": "a calculated one, made by putting other elements into a structure from the Materials Project or the Crystallography Open Database and relaxing it with the learned potential PET-OMat"}, "ground_state": {"method": "r²SCAN+rVV10", "program": "dft", "energy_above_hull_meV_per_atom": 7, "magnetic_order": "none"}, "notes_on_the_results": {"notes": ["Every transition is moved up by 0.62 eV, which makes the least direct gap 1.87 eV, as in HSE06. The band gap in HSE06 is 1.79 eV, and without phonons nothing is absorbed between the two.", "The transition across r²SCAN+rVV10's least direct gap, at the zone-boundary point k = (0, 1, 0), is forbidden or nearly so: its Kane energy 2|p|²/m is under 0.01 eV. The first transition at that point whose mean Kane energy is 1 eV or more lies 1.16 eV higher.", "Direct absorption that is under 1 per μm, but can still matter in a thick piece, begins at the least direct gap of 1.87 eV.", "Some polarisation reaches 1 per μm at 2.03 eV, and at 2.95 eV all of them do, a spread of 0.92 eV. By axis, it is first reached at 2.90 eV along a, 2.03 eV along b and 2.38 eV along c. In between, the strongest absorption falls back to 0.94 per μm, at 2.75 eV.", "Up to 9 eV, the mean ε₂, smoothed by 0.1 eV, has peaks of 7.4 at 3.6 eV and 7.2 at 6.1 eV.", "Light of 589 nm lies above the direct gap, so the index there is the real part of a complex one, which we haven't tested and which can change fast with the wavelength. The mean index rises by 0.1607 from 656 to 486 nm, for an Abbe number of 10.5, which doesn't count, since the crystal absorbs at or near those wavelengths.", "Sunlight (AM1.5G) offers 19.8 mA/cm² above the band gap of 1.79 eV, of which a film 500 nm thick on a mirror, with no reflection at its front, absorbs 9.4 by direct transitions. With only the radiative loss of a perfect absorber with that gap, a film's efficiency would be 12.8%."]}, "run_times": {"this_property": ["HSE06 single point with band energies (16 atoms, 40 k-points, bands at 2 k-points): 31 s on 32 vCPUs (AMD EPYC).", "r²SCAN+rVV10 single point with independent-particle optics (16 atoms, 48 k-points, 24-point k-mesh for the optics, 243 bands, k·p interpolation between the k-points): 3.5 min on 4 vCPUs (Intel Xeon).", "r²SCAN+rVV10 single point with independent-particle optics (16 atoms, 48 k-points, 1 k-point for the optics, 73 empty bands): 85 s on 4 vCPUs (Intel Xeon).", "Together these used 36 vCPU-minutes."]}}